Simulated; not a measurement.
{"formula": "Sr2AuSi", "space_group": "P2_1/m", "property": "relaxed structure and formation energy", "method": {"name": "r²SCAN", "program": "our DFT code", "known_error": "On alloys and other crystals with few anions or none in our tests, it missed measured formation enthalpies by 0.05 eV per atom and volumes by 1.5% on average. Its competing phases and elements may have used any of our builds. Put on one zero, their energies agreed within 0.13 meV per atom in nine of ten, but about one magnetic run in fifty ended in another state."}, "notes": ["A learned potential took the relaxation's first steps, and DFT finished it. No distortion of lower symmetry was looked for, except any that an order of spins or orbitals brings, so the crystal may be unstable against one.", "The values with spin–orbit coupling rest on a further run, with no atom moved. All the others leave it out. In our tests on six compounds, our DFT code and VASP differed by 0.01 eV per atom on average in the coupling's effect on the formation energy.", "The hull is built from a list of measured and predicted phases of these elements, in the same method. Most of those were relaxed by a learned potential and then loosely by DFT, which in a few left the potential's cell as it was.", "In our tests the cohesive energies of 22 transition metals missed by 0.4 eV per atom on average, and a compound carries its elements' errors in proportion.", "The states at the Fermi level are averaged over about 0.1 eV.", "A label such as Sr1 counts that element's sites, in the structure's order.", "The formation energy is relative to fcc Sr (ferromagnetic in r²SCAN, unlike the real metal; the moments lower that metal by about 8 meV per Sr atom), fcc Au and diamond Si.", "Our list of phases has no other structure of this formula, so none was compared."], "structure": {"cell": {"a": 6.047, "b": 4.542, "c": 8.867, "beta": 106.66}, "sites": [["Sr", "2e", 0.2121, 0.25, 0.4226], ["Sr", "2e", 0.7169, 0.25, 0.9332], ["Au", "2e", 0.1766, 0.25, 0.7753], ["Si", "2e", 0.6617, 0.25, 0.2822]], "relaxed_in": "r²SCAN", "before_relaxation": {"source": "a calculated one from the Alexandria database", "space_group": "P2_1/m", "cell": {"a": 6.095, "b": 4.555, "c": 8.895, "beta": 107.18}, "sites": [["Sr", "2e", 0.2134, 0.25, 0.4233], ["Sr", "2e", 0.7154, 0.25, 0.9326], ["Au", "2e", 0.1718, 0.25, 0.776], ["Si", "2e", 0.6601, 0.25, 0.2831]]}}, "values": {"formation_energy_eV_per_atom": -0.62, "energy_above_hull_meV_per_atom": 65, "cohesive_energy_eV_per_atom": 3.54, "band_gap_eV": 0.0, "states_at_fermi_level_per_eV_per_atom": 0.54, "unenhanced_sommerfeld_coefficient_mJ_per_K2_per_mol_of_atoms": 1.27, "density_g_per_cm3": 5.7, "volume_Å3_per_atom": 29.16, "magnetic_order": "none", "formation_energy_with_spin_orbit_eV_per_atom": -0.633, "band_gap_with_spin_orbit_eV": 0.0, "states_at_fermi_level_with_spin_orbit_per_eV_per_atom": 0.53, "dimensions_of_bonding": 3, "is_polar": false, "nearest_neighbours_Å": {"Au–Si": 2.58, "Sr–Au": 3.16}, "neighbours": {"Sr1": "3 Au (1 at 3.20 and 2 at 3.38 Å), 4 Si (1 at 3.20, 1 at 3.30 and 2 at 3.38 Å) and 6 Sr (2 at 3.95, 2 at 4.01 and 2 at 4.05 Å)", "Sr2": "4 Au (1 at 3.16, 2 at 3.36 and 1 at 3.45 Å), 3 Si (1 at 3.21 and 2 at 3.40 Å) and 6 Sr (2 at 3.90, 2 at 3.99 and 2 at 4.01 Å)", "Au": "2 Si at 2.58 Å (123° apart) and 7 Sr at 3.16 to 3.45 Å", "Si": "2 Au at 2.58 Å (123° apart) and 7 Sr at 3.20 to 3.40 Å"}, "lowest_mixture_of_other_formulas": [{"formula": "SrAu", "space_group": "P2_1/m", "share_of_atoms": 0.5, "formation_energy_eV_per_atom": -0.822, "structure_is_from": "the Materials Project"}, {"formula": "SrSi", "space_group": "Cmcm", "share_of_atoms": 0.5, "formation_energy_eV_per_atom": -0.547, "structure_is_from": "the Materials Project"}], "energy_above_that_mixture_meV_per_atom": 65}, "notes_on_the_results": {"notes": ["No moments survive from a start with parallel spins."]}, "run_times": {"relaxation_and_ground_state": ["The learned potential PET-MAD, first guess at the structure, which DFT may not use (8 atoms): 14 s on 4 vCPUs (AMD EPYC).", "Our DFT code, r²SCAN single point, 3 runs (8 atoms): from 9 s (144 k-points, light settings) to 13 s (144 k-points, spin-polarised, light settings) on 4 vCPUs (AMD EPYC), summing to 35 s.", "Our DFT code, r²SCAN single point (8 atoms, 378 k-points): 9 s on 16 vCPUs (AMD EPYC).", "Our DFT code, r²SCAN relaxation (8 atoms, 168 k-points, 5 steps): 12 s on 16 vCPUs (AMD EPYC).", "Our DFT code, r²SCAN single point with band energies (8 atoms, 210 k-points, bands at 272 k-points): 11 s on 16 vCPUs (AMD EPYC).", "Our DFT code, r²SCAN single point with density of states (8 atoms, 80 k-points, 640-point k-mesh for the density of states): 8 s on 16 vCPUs (AMD EPYC).", "Our DFT code, r²SCAN+SOC single point with density of states (8 atoms, 80 k-points, 640-point k-mesh for the density of states): 25 s on 16 vCPUs (AMD EPYC).", "Together these used 21 vCPU-minutes."]}}